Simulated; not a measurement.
{"formula": "BaCa3Ge2", "space_group": "Pmc2_1", "property": "spin–orbit splittings at the band edges", "method": {"name": "r²SCAN with spin–orbit coupling", "program": "dft", "known_error": "In our tests on 11 semiconductors with no atom heavier than tellurium, r²SCAN's split-off energies were typically 5% under the measured ones (in Carrier and Wei, arXiv:cond-mat/0403409), while its gaps are usually too narrow, and its spin splittings have had only one test against measurement (Sakano et al., arXiv:1205.3005)."}, "notes": ["The bands, and so the gap, were made self-consistent with spin–orbit coupling, with no atom moved."], "structure": {"cell": {"a": 4.972, "b": 9.083, "c": 8.188}, "sites": [["Ba", "2a", 0, 0.075, 0], ["Ca", "2a", 0, 0.3339, 0.3731], ["Ca", "2b", 0.5, 0.1827, 0.6647], ["Ca", "2b", 0.5, 0.4306, 0.0539], ["Ge", "2a", 0, 0.3604, 0.7438], ["Ge", "2b", 0.5, 0.1547, 0.2852]], "relaxed_in": "r²SCAN", "starting_structure": "a calculated one from the Alexandria database"}, "values": {"r²SCAN_gap_without_the_coupling_eV": 0.52, "r²SCAN_gap_with_the_coupling_eV": 0.51, "valence_top_at": "Γ", "conduction_bottom_at": "Γ", "valence_spin_splitting_meV": 4, "valence_spin_splitting_coefficient_α_eV_Å": 0.3, "conduction_spin_splitting_meV": 0, "conduction_spin_splitting_coefficient_α_eV_Å": 0.08}, "ground_state": {"method": "r²SCAN", "program": "dft", "energy_above_hull_meV_per_atom": 22, "magnetic_order": "none"}, "notes_on_the_results": {"notes": ["Without the coupling, neither edge is a threefold level that lies clear of the other bands, so no split-off energy is given.", "Spins at the valence edge: the band's two branches lie 4.0 meV apart. The edge lies 0.008 Å⁻¹ from Γ, where time reversal makes them meet, and under 1 meV higher than the band there. Near Γ they part by 2αk, with a linear coefficient α of 0.30 eV Å along [1 0 0] and next to nothing across it. The spins keep mostly to one axis, along [0 1 0]. Their component along it makes up 100% of their squared length, with each direction of k weighted by its splitting squared. Rashba's pattern makes up 50% of the spins' squared length, with the same weights.", "Spins at the conduction edge: the band's two branches lie within 1 meV of each other. Near Γ they part by 2αk, with a linear coefficient α of 0.08 eV Å along [1 0 0] and next to nothing across it. The spins keep mostly to one axis, along [0 1 0]. Their component along it makes up 96% of their squared length, with each direction of k weighted by its splitting squared. Rashba's pattern makes up 69% of the spins' squared length, with the same weights.", "The remaining notes are on the crystal's structure and ground state.", "At its size, the gap in r²SCAN is typically 20 to 40% too narrow, by our tests, and can be under half the real one."]}, "run_times": {"this_property": ["r²SCAN+SOC single point with band energies (12 atoms, 54 k-points, with a search for the band edges over many further k-points): 83 s on 16 vCPUs (AMD EPYC)."]}}